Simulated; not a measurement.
{"formula": "MgCo6Ge6", "space_group": "Immm", "property": "relaxed structure and formation energy", "method": {"name": "r²SCAN", "program": "dft", "known_error": "On alloys and other crystals with few anions or none in our tests, it missed measured formation enthalpies by 0.05 eV per atom and volumes by 1.5% on average. Its competing phases and elements may have used any of our builds. Put on one zero, their energies agreed within 0.13 meV per atom in nine of ten, but about one magnetic run in fifty ended in another state."}, "notes": ["A learned potential took the relaxation's first steps, and DFT finished it. No distortion of lower symmetry was looked for, except any that an order of spins or orbitals brings, so the crystal may be unstable against one.", "The hull is built from a list of measured and predicted phases of these elements, in the same method. Most of those were relaxed by a learned potential and then loosely by DFT, which in a few left the potential's cell as it was.", "In our tests the cohesive energies of 22 transition metals missed by 0.4 eV per atom on average, and a compound carries its elements' errors in proportion.", "The states at the Fermi level are averaged over about 0.1 eV.", "A label such as Co1 counts that element's sites, in the structure's order.", "The formation energy is relative to hcp Mg, ferromagnetic fcc Co (lower in r²SCAN than its usual form) and diamond Ge.", "r²SCAN puts the magnetic metals Cr, Fe and Co too low in energy beside many of their compounds, so one that has been made can seem unstable, most of all where that element is among its competing phases. In our tests, the formation energies of CoSb, Co₂P, Zr₂Co, HfCo₂, FeGe, FeSi and Cr₃Si lay about 0.1 to 0.2 eV per atom above measured ones, but those of Pt's alloys with Cr or Fe (CrPt₃, FePt, FePt₃ and Fe₃Pt) lay about as far below."], "structure": {"cell": {"a": 5.024, "b": 7.615, "c": 8.691}, "sites": [["Mg", "2a", 0, 0, 0], ["Co", "4h", 0, 0.2472, 0.5], ["Co", "8k", 0.25, 0.25, 0.25], ["Ge", "4g", 0, 0.3375, 0], ["Ge", "4i", 0, 0, 0.3331], ["Ge", "4j", 0.5, 0, 0.1661]], "relaxed_in": "r²SCAN", "before_relaxation": {"source": "a calculated one from the Alexandria database", "space_group": "Immm", "cell": {"a": 5.073, "b": 7.701, "c": 8.777}, "sites": [["Mg", "2a", 0, 0, 0], ["Co", "4h", 0, 0.2485, 0.5], ["Co", "8k", 0.25, 0.25, 0.25], ["Ge", "4g", 0, 0.3373, 0], ["Ge", "4i", 0, 0, 0.334], ["Ge", "4j", 0.5, 0, 0.1671]]}}, "values": {"formation_energy_eV_per_atom": -0.077, "energy_above_hull_meV_per_atom": 52, "cohesive_energy_eV_per_atom": 4.18, "band_gap_eV": 0.0, "states_at_fermi_level_per_eV_per_atom": 0.29, "unenhanced_sommerfeld_coefficient_mJ_per_K2_per_mol_of_atoms": 0.68, "density_g_per_cm3": 8.13, "volume_Å3_per_atom": 12.79, "magnetic_order": "none", "dimensions_of_bonding": 3, "is_polar": false, "nearest_neighbours_Å": {"Co–Ge": 2.38, "Ge–Ge": 2.47, "Mg–Ge": 2.57}, "neighbours": {"Mg": "8 Ge (2 at 2.57 and 6 at 2.90 Å, the nearest two 180° apart)", "Co1": "6 Ge (2 at 2.38, 2 at 2.41 and 2 at 2.59 Å) and 4 Co at 2.51 Å", "Co2": "6 Ge (4 at 2.39 and 2 at 2.60 Å) and 4 Co at 2.51 Å", "Ge1": "1 Ge at 2.47 Å, 1 Mg at 2.57 Å and 6 Co (2 at 2.59 and 4 at 2.60 Å)", "Ge2": "6 Co (2 at 2.38 and 4 at 2.39 Å), 1 Mg at 2.90 Å and 3 Ge at 2.90 Å", "Ge3": "6 Co (4 at 2.39 and 2 at 2.41 Å), 3 Ge (1 at 2.89 and 2 at 2.90 Å) and 2 Mg at 2.90 Å"}, "shortest_distances_of_other_pairs_Å": {"Mg–Co": 3.15}, "lowest_mixture_of_other_formulas": [{"formula": "CoGe", "space_group": "Pnma", "share_of_atoms": 0.769, "formation_energy_eV_per_atom": -0.104, "structure_is_by_analogy": true}, {"formula": "MgCoGe", "space_group": "P4/nmm", "share_of_atoms": 0.231, "formation_energy_eV_per_atom": -0.212, "structure_is_from": "the Materials Project"}], "energy_above_that_mixture_meV_per_atom": 52}, "measured": ["Measured on MgCo6Ge6 (P6/mmm): volume 13.27 Å³/atom (diffraction)."], "notes_on_the_results": {"notes": ["Another structure of this formula, a measured one (COD 1534580) in space group P6/mmm, lies 2 meV per atom below the crystal, which counts as a tie, and has nearly the same volume.", "No lower state came from starting with parallel or opposed spins."]}, "run_times": {"relaxation_and_ground_state": ["The learned potential PET-OMat, first guess at the structure, which DFT may not use (13 atoms): 7 s on 4 vCPUs (AMD EPYC).", "r²SCAN single point, 5 runs (13 atoms): from 14 s (192 k-points, light settings) to 55 s (192 k-points, spin-polarised, light settings) on 4 vCPUs (Intel Xeon), summing to 3.0 min.", "r²SCAN single point, 5 runs: from 12 s to 48 s (both of those: 13 atoms, 192 k-points, spin-polarised, light settings) on 16 vCPUs, summing to 2.4 min.", "r²SCAN relaxation (13 atoms, 256 k-points, 6 steps): 12 s on 16 vCPUs (AMD EPYC).", "r²SCAN single point with band energies (13 atoms, 288 k-points, bands at 228 k-points): 13 s on 16 vCPUs (AMD EPYC).", "Together these used 57 vCPU-minutes."]}}